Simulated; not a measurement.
{"formula": "Cd4SiSe6", "space_group": "Cc", "property": "spin–orbit splittings at the band edges", "method": {"name": "r²SCAN with spin–orbit coupling", "program": "dft", "known_error": "In our tests on 11 semiconductors with no atom heavier than tellurium, r²SCAN's split-off energies were typically 5% under the measured ones (in Carrier and Wei, arXiv:cond-mat/0403409), while its gaps are usually too narrow, and its spin splittings have had only one test against measurement (Sakano et al., arXiv:1205.3005)."}, "notes": ["The bands, and so the gap, were made self-consistent with spin–orbit coupling, with no atom moved.", "Coordinates of k are in the reciprocal axes of the conventional cell.", "The remaining notes are on the crystal's structure and ground state.", "The gap in r²SCAN+rVV10 is typically 20 to 30% too narrow, by our tests."], "values": {"r²SCAN_gap_without_the_coupling_eV": 1.35, "r²SCAN_gap_with_the_coupling_eV": 1.31, "valence_top_at": "near k = (0.02, 0, 0.04)", "conduction_bottom_at": "Γ", "valence_spin_splitting_meV": 6, "valence_spin_splitting_coefficient_α_eV_Å": 0.13, "conduction_spin_splitting_meV": 0, "conduction_spin_splitting_coefficient_α_eV_Å": "under 0.05"}, "measured": ["Measured: band gap 1.74 eV (single crystal, direct, photocurrent quantum yield spectra).", "Measured: band gap 1.95 eV (monoclinic)."], "structure": {"cell": {"a": 12.868, "b": 7.376, "c": 12.842, "beta": 110.08}, "sites": [["Cd", "4a", 0, 0.0718, 0], ["Cd", "4a", 0.1314, 0.2995, 0.343], ["Cd", "4a", 0.315, 0.3914, 0.6943], ["Cd", "4a", 0.3414, 0.105, 0.0091], ["Si", "4a", 0.0663, 0.2336, 0.7569], ["Se", "4a", 0.1071, 0.4797, 0.6708], ["Se", "4a", 0.1421, 0.2791, 0.9423], ["Se", "4a", 0.1416, 0.0119, 0.2066], ["Se", "4a", 0.3216, 0.2507, 0.5074], ["Se", "4a", 0.3806, 0.2555, 0.2102], ["Se", "4a", 0.4465, 0.2654, 0.8866]], "relaxed_in": "r²SCAN+rVV10", "starting_structure": "a measured one from the Crystallography Open Database"}, "ground_state": {"method": "r²SCAN+rVV10", "program": "dft", "energy_above_hull_meV_per_atom": 0, "magnetic_order": "none"}, "notes_on_the_results": {"notes": ["Without the coupling, neither edge is a threefold level that lies clear of the other bands, so no split-off energy is given.", "Spins at the valence edge: the band's two branches lie 5.9 meV apart. The edge lies 0.027 Å⁻¹ from Γ, where time reversal makes them meet, and 1.0 meV higher than the band there. Near Γ they part by 2αk, with a linear coefficient α of 0.13 eV Å roughly along [1 0 1], 0.07 along [0 1 0], and next to nothing at right angles to both. The spins circle round the point at right angles to k, in Rashba's pattern. Their component along any one axis makes up at most 72% of their squared length, with each direction of k weighted by its splitting squared. Rashba's pattern makes up 91% of the spins' squared length, with the same weights.", "Spins at the conduction edge: the band's two branches lie within 1 meV of each other. Near Γ they have no splitting that is linear in k, or one with a coefficient under 0.05 eV Å. The fit gives about 0.025, which is too small to be resolved here."]}, "run_times": {"this_property": ["r²SCAN single point (22 atoms, 18 k-points): 61 s on 4 vCPUs (Intel Xeon Platinum 8124M).", "r²SCAN single point (22 atoms, 64 k-points): 29 s on 16 vCPUs (AMD EPYC).", "r²SCAN single point with band energies (22 atoms, 18 k-points, bands at 54 k-points): 70 s on 16 vCPUs (Intel Xeon).", "r²SCAN single point with band energies (22 atoms, 18 k-points, bands at 5 k-points): 53 s on 4 vCPUs (Intel Xeon Platinum 8375C).", "r²SCAN+SOC single point with band energies (22 atoms, 18 k-points, with a search for the band edges over many further k-points): 3.1 min on 16 vCPUs (AMD EPYC).", "Together these used 84 vCPU-minutes."]}}